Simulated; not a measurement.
{"material": "amorphous Mg₂Y₂O₅ on Ge", "family": "amorphous insulators on silicon, germanium and other cubic channels", "design": {"channel": "Ge", "host": "Y", "guest": "Mg", "share": 0.5, "nitrogen": 0}, "what": "one cell of amorphous Mg₂Y₂O₅", "formula": "Mg24Y24O60", "method": "Quenched from the melt with the learned potential PET-MAD, which also gave the vibrations, and relaxed with its cell in r²SCAN (our DFT code). The gap with vibrations is from one snapshot, so its difference from the gap at rest is noisy. A gap is at Γ. It passes over one filled level for every 20 anions, and up to as many empty ones that are spread over fewer than ten atoms. The optical permittivity is from r²SCAN in VASP.", "check_against_measurements": {"summary": "This method failed its check, against internal photoemission from one group on 12 channels and photoemission from seven groups on silicon. Between channels, a change in the insulator's conduction edge over the channel's valence edge was 0.68 eV off (root mean square), where 0.5 was allowed and predicting no change gives 0.70. A change of insulator was 0.69 eV off for electrons, against 0.64, and 0.87 for holes, against 0.92. Without silica, both were about twice as far off as predicting no change. Against internal photoemission, the conduction edges of insulators other than silica lay 0.5 eV too low on silicon, on average, and 0.5 eV too high on germanium. Barriers for holes were 0.7 eV too high on average, and Al₂O₃'s and HfO₂'s on silicon 0.9 to 2.3 eV too high. Nine of the alloy channels weren't compared, SiGe among them. The channel's gap, which the barrier for electrons subtracts, is unchecked, as are the density, the permittivity and the bonds.", "properties": {}}, "caveats": ["By our own rule, a cell is partly crystallised if its cations' strongest Bragg peak is over half a perfect crystal's. Glassy ones have 0.15 to 0.4 of it, and some lie between.", "The hybrid's gaps of these glasses can miss those of real films by about 2 eV either way. Silica's is 9.9 eV against a measured 8.9 (Afanas'ev and Stesmans, 2000)."], "quench_ps": 13.8, "partly_crystallised": false, "density_g_cm3": 4.229, "optical_permittivity_zz": 3.458, "gap_ev": {"r2scan": 3.824, "hse06": 4.777, "dielectric_dependent_pbe0": 5.862, "dielectric_dependent_pbe0_with_vibrations": 5.763}, "cations": {"Mg": {"anions_around": 4.542, "median_bond_angstrom": 2.012}, "Y": {"anions_around": 6.333, "median_bond_angstrom": 2.283}}, "largest_force_left_ev_angstrom": 0.023, "structure_from_learned_potential": {"lattice_angstrom": [[11.311, 0.0, 0.0], [0.0, 11.311, 0.0], [0.0, 0.0, 11.311]], "sites_fractional": [["O", 0.8601, 0.959, 0.9153], ["O", 0.9174, 0.4809, 0.7418], ["O", 0.4751, 0.7402, 0.6127], ["Y", 0.948, 0.0144, 0.0781], ["O", 0.9163, 0.434, 0.0827], ["O", 0.5161, 0.3509, 0.6599], ["Y", 0.0192, 0.3141, 0.7691], ["Y", 0.7268, 0.8162, 0.9953], ["Mg", 0.2783, 0.7095, 0.361], ["O", 0.3218, 0.4054, 0.0733], ["Mg", 0.0726, 0.5481, 0.334], ["O", 0.6767, 0.5047, 0.7949], ["O", 0.0016, 0.1218, 0.7224], ["Y", 0.2395, 0.8002, 0.002], ["Y", 0.1806, 0.0599, 0.7125], ["O", 0.4073, 0.2058, 0.1685], ["Mg", 0.0131, 0.3018, 0.1563], ["Y", 0.5867, 0.3441, 0.4734], ["O", 0.9731, 0.7652, 0.6469], ["O", 0.6664, 0.378, 0.0478], ["Mg", 0.0765, 0.8284, 0.5174], ["Mg", 0.8158, 0.3052, 0.0133], ["Mg", 0.5617, 0.6743, 0.1924], ["Y", 0.7326, 0.4881, 0.1992], ["O", 0.7281, 0.6817, 0.6079], ["O", 0.2136, 0.9258, 0.5659], ["Mg", 0.8269, 0.8163, 0.5598], ["O", 0.5712, 0.5367, 0.4878], ["O", 0.6354, 0.097, 0.2174], ["O", 0.2366, 0.8226, 0.232], ["Mg", 0.4437, 0.5332, 0.3593], ["O", 0.1769, 0.9005, 0.8222], ["O", 0.3104, 0.1068, 0.8453], ["O", 0.9875, 0.6639, 0.2249], ["Y", 0.0444, 0.5774, 0.6263], ["O", 0.322, 0.534, 0.6752], ["Mg", 0.4954, 0.352, 0.0897], ["O", 0.5261, 0.4928, 0.2105], ["O", 0.45, 0.9869, 0.6766], ["Mg", 0.6257, 0.5179, 0.9525], ["O", 0.768, 0.376, 0.5541], ["O", 0.5643, 0.9692, 0.8922], ["O", 0.4615, 0.5414, 0.8932], ["Y", 0.2423, 0.0417, 0.222], ["Mg", 0.4887, 0.137, 0.3016], ["Mg", 0.9239, 0.992, 0.3439], ["Mg", 0.6651, 0.9319, 0.2691], ["O", 0.1522, 0.1994, 0.1223], ["O", 0.6766, 0.8892, 0.4417], ["O", 0.3475, 0.9678, 0.0541], ["Y", 0.2865, 0.2343, 0.9847], ["O", 0.0897, 0.3712, 0.5874], ["Mg", 0.3843, 0.9539, 0.8597], ["Y", 0.5209, 0.5573, 0.6875], ["O", 0.8505, 0.1327, 0.4087], ["O", 0.0488, 0.8336, 0.036], ["Y", 0.2694, 0.5191, 0.8702], ["Y", 0.292, 0.3628, 0.5825], ["O", 0.0658, 0.3704, 0.3049], ["O", 0.3704, 0.7822, 0.8489], ["Y", 0.3682, 0.0375, 0.4991], ["Y", 0.7338, 0.3414, 0.7352], ["Mg", 0.8319, 0.0782, 0.7828], ["Mg", 0.5832, 0.7241, 0.463], ["O", 0.4154, 0.9811, 0.3131], ["O", 0.9383, 0.5339, 0.455], ["O", 0.5443, 0.1503, 0.464], ["O", 0.1717, 0.685, 0.4978], ["O", 0.1429, 0.6535, 0.7852], ["Y", 0.2847, 0.7554, 0.675], ["O", 0.7488, 0.348, 0.3276], ["Mg", 0.7598, 0.5547, 0.4868], ["Y", 0.5246, 0.0625, 0.0543], ["O", 0.8802, 0.1898, 0.1296], ["O", 0.5843, 0.8573, 0.1379], ["Y", 0.9325, 0.3374, 0.4511], ["O", 0.314, 0.1816, 0.6241], ["O", 0.8769, 0.698, 0.9064], ["O", 0.3923, 0.3752, 0.417], ["Y", 0.9962, 0.8295, 0.8273], ["Y", 0.5962, 0.8628, 0.7168], ["O", 0.6798, 0.156, 0.7023], ["O", 0.6332, 0.7328, 0.8509], ["Mg", 0.4867, 0.7051, 0.9407], ["O", 0.454, 0.712, 0.3367], ["Y", 0.7086, 0.0653, 0.5292], ["O", 0.7169, 0.6463, 0.3284], ["O", 0.2655, 0.1598, 0.3715], ["O", 0.8534, 0.249, 0.8594], ["O", 0.7751, 0.9432, 0.6676], ["O", 0.9376, 0.8428, 0.4206], ["Mg", 0.0689, 0.8175, 0.2128], ["Mg", 0.852, 0.7473, 0.301], ["Y", 0.2646, 0.3278, 0.2699], ["Mg", 0.7684, 0.1925, 0.2609], ["O", 0.4062, 0.706, 0.0912], ["Mg", 0.3158, 0.5656, 0.1338], ["O", 0.1906, 0.3435, 0.8471], ["Y", 0.9905, 0.6084, 0.0364], ["O", 0.831, 0.9037, 0.1997], ["O", 0.4881, 0.2274, 0.9455], ["O", 0.2563, 0.5449, 0.2969], ["Y", 0.4821, 0.1721, 0.7516], ["Mg", 0.7939, 0.6245, 0.7675], ["O", 0.0563, 0.9898, 0.2399], ["Mg", 0.4141, 0.8439, 0.2056], ["O", 0.6842, 0.6364, 0.0702], ["O", 0.182, 0.6098, 0.0265]]}, "structure_after_r2scan": {"lattice_angstrom": [[11.065, -0.129, 0.058], [-0.129, 11.48, -0.005], [0.058, -0.005, 11.367]], "sites_fractional": [["O", 0.8692, 0.9615, 0.9132], ["O", 0.9316, 0.4866, 0.7418], ["O", 0.4854, 0.7434, 0.6191], ["Y", 0.9689, 0.0309, 0.068], ["O", 0.9195, 0.4288, 0.0844], ["O", 0.5163, 0.3495, 0.6672], ["Y", 0.0177, 0.3205, 0.767], ["Y", 0.7515, 0.8111, 0.0102], ["Mg", 0.2754, 0.7082, 0.3596], ["O", 0.313, 0.3984, 0.0895], ["Mg", 0.0652, 0.5377, 0.3184], ["O", 0.6846, 0.5117, 0.7946], ["O", 0.9955, 0.1339, 0.7125], ["Y", 0.2408, 0.7928, 0.0117], ["Y", 0.1737, 0.0649, 0.707], ["O", 0.4029, 0.1999, 0.1696], ["Mg", 0.013, 0.296, 0.1503], ["Y", 0.5873, 0.3405, 0.4782], ["O", 0.9701, 0.7571, 0.647], ["O", 0.6648, 0.3838, 0.0469], ["Mg", 0.0753, 0.8256, 0.5173], ["Mg", 0.8118, 0.3041, 0.0138], ["Mg", 0.5638, 0.6699, 0.1973], ["Y", 0.7328, 0.4844, 0.2033], ["O", 0.7305, 0.6746, 0.6042], ["O", 0.2003, 0.9363, 0.5623], ["Mg", 0.825, 0.8144, 0.5608], ["O", 0.5702, 0.5312, 0.4929], ["O", 0.6372, 0.0927, 0.2119], ["O", 0.2312, 0.8184, 0.2306], ["Mg", 0.4424, 0.533, 0.3671], ["O", 0.182, 0.9084, 0.8195], ["O", 0.2981, 0.1142, 0.846], ["O", 0.9799, 0.6588, 0.2215], ["Y", 0.0639, 0.5775, 0.6222], ["O", 0.3239, 0.5389, 0.675], ["Mg", 0.492, 0.3547, 0.0897], ["O", 0.522, 0.4901, 0.2156], ["O", 0.4241, 0.9737, 0.6737], ["Mg", 0.6342, 0.5255, 0.9533], ["O", 0.7717, 0.3736, 0.5607], ["O", 0.5424, 0.0033, 0.8749], ["O", 0.466, 0.5507, 0.8991], ["Y", 0.2438, 0.0392, 0.2163], ["Mg", 0.4926, 0.1317, 0.2986], ["Mg", 0.9206, 0.9857, 0.3393], ["Mg", 0.6665, 0.9307, 0.2619], ["O", 0.1292, 0.1742, 0.0913], ["O", 0.683, 0.8877, 0.4334], ["O", 0.3467, 0.9639, 0.0536], ["Y", 0.2784, 0.2432, 0.9787], ["O", 0.0956, 0.372, 0.5865], ["Mg", 0.3603, 0.9584, 0.8647], ["Y", 0.5288, 0.5653, 0.6874], ["O", 0.8526, 0.1285, 0.4045], ["O", 0.0476, 0.8288, 0.0339], ["Y", 0.2724, 0.5333, 0.8646], ["Y", 0.2999, 0.3633, 0.5986], ["O", 0.0652, 0.3598, 0.2996], ["O", 0.374, 0.7858, 0.8569], ["Y", 0.3597, 0.0406, 0.4945], ["Y", 0.7217, 0.3401, 0.7395], ["Mg", 0.831, 0.0789, 0.781], ["Mg", 0.5886, 0.7234, 0.4657], ["O", 0.4137, 0.9784, 0.3118], ["O", 0.9466, 0.5268, 0.4532], ["O", 0.5447, 0.1483, 0.4607], ["O", 0.1867, 0.6976, 0.5089], ["O", 0.1475, 0.6669, 0.7857], ["Y", 0.2942, 0.7773, 0.6748], ["O", 0.7439, 0.3436, 0.331], ["Mg", 0.7647, 0.5503, 0.4876], ["Y", 0.5205, 0.0701, 0.0487], ["O", 0.8741, 0.188, 0.1255], ["O", 0.5867, 0.8521, 0.1328], ["Y", 0.9384, 0.3326, 0.4558], ["O", 0.315, 0.1804, 0.6227], ["O", 0.8808, 0.6927, 0.9035], ["O", 0.3896, 0.3745, 0.4257], ["Y", 0.0038, 0.8239, 0.8263], ["Y", 0.5893, 0.8738, 0.732], ["O", 0.6773, 0.1531, 0.6965], ["O", 0.6383, 0.756, 0.8665], ["Mg", 0.492, 0.7139, 0.9512], ["O", 0.4558, 0.7105, 0.3411], ["Y", 0.7092, 0.061, 0.5259], ["O", 0.7147, 0.6384, 0.3325], ["O", 0.2585, 0.1554, 0.3667], ["O", 0.8475, 0.2524, 0.8586], ["O", 0.7715, 0.9418, 0.6651], ["O", 0.9393, 0.8386, 0.4174], ["Mg", 0.0569, 0.8184, 0.2099], ["Mg", 0.8462, 0.7447, 0.3026], ["Y", 0.2689, 0.3265, 0.2807], ["Mg", 0.7693, 0.191, 0.2625], ["O", 0.4051, 0.701, 0.0992], ["Mg", 0.3137, 0.5592, 0.1382], ["O", 0.1956, 0.3557, 0.8397], ["Y", 0.987, 0.6032, 0.0341], ["O", 0.8344, 0.894, 0.1972], ["O", 0.483, 0.2355, 0.9455], ["O", 0.2512, 0.5441, 0.3022], ["Y", 0.4774, 0.1623, 0.7559], ["Mg", 0.8135, 0.6218, 0.756], ["O", 0.0551, 0.9891, 0.2348], ["Mg", 0.4165, 0.8407, 0.2084], ["O", 0.6966, 0.6334, 0.0783], ["O", 0.1815, 0.6041, 0.0278]]}, "run_times": ["r²SCAN and HSE06 on the channel's crystal in our DFT code (8 atoms): 44 s on 16 vCPUs (Intel Xeon).", "melt, quench and vibrations of the glass with PET-MAD, 6 runs (108 atoms): 1,428 to 1,977 s each on 4 vCPUs (AMD EPYC).", "r²SCAN relaxation of the glass in our DFT code, 6 runs (108 atoms): 84 to 479 s each on 16 vCPUs (AMD EPYC, Intel Xeon).", "levels of the glass in our DFT code, once with HSE06 and twice with dielectric-dependent PBE0, 6 runs (108 atoms): 195 to 563 s each on 16 vCPUs (AMD EPYC, Intel Xeon).", "melt and quench of the insulator on the channel with PET-MAD, 10 runs (239 atoms): 524 to 2,145 s each on 16 vCPUs (AMD EPYC, Intel Xeon).", "r²SCAN relaxation of the stack in our DFT code, 10 runs (239 atoms): 228 to 944 s each on 16 vCPUs (AMD EPYC, Intel Xeon)."]}